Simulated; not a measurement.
{"formula": "Rb2TaSBr5", "space_group": "I4mm", "property": "relaxed structure and formation energy", "method": {"name": "r²SCAN+rVV10", "program": "dft"}, "notes": ["A learned potential took the relaxation's first steps, and DFT finished it. No distortion of lower symmetry was looked for, except any that an order of spins or orbitals brings, so the crystal may be unstable against one.", "The values with spin–orbit coupling rest on a further run, with no atom moved. All the others leave it out.", "The hull is built from a list of measured and predicted phases of these elements, in the same method. Most of those were relaxed by a learned potential and then loosely by DFT, which in a few left the potential's cell as it was.", "In our tests the cohesive energies of 22 transition metals missed by 0.4 eV per atom on average, and a compound carries its elements' errors in proportion.", "A label such as Br1 counts that element's sites, in the structure's order.", "The formation energy is relative to bcc Rb, bcc Ta, orthorhombic S₈ and solid Br₂.", "Our list of phases has no other structure of this formula, so none was compared.", "The gap of a halide in r²SCAN+rVV10 is typically 25 to 35% too narrow, by our tests."], "values": {"formation_energy_eV_per_atom": -1.518, "energy_above_hull_meV_per_atom": 0, "cohesive_energy_eV_per_atom": 3.79, "band_gap_eV": 1.94, "gap_is_direct": false, "least_direct_gap_eV": 1.95, "density_g_per_cm3": 4.64, "volume_Å3_per_atom": 31.16, "magnetic_order": "none", "formation_energy_with_spin_orbit_eV_per_atom": -1.515, "band_gap_with_spin_orbit_eV": 1.85, "least_direct_gap_with_spin_orbit_eV": 1.86, "dimensions_of_bonding": 3, "is_polar": true, "nearest_neighbours_Å": {"Ta–S": 2.19, "Ta–Br": 2.56, "Rb–Br": 3.64}, "neighbours": {"Rb": "10 Br (2 at 3.64, 4 at 3.68 and 4 at 3.70 Å) and 2 S at 3.64 Å [RbBr₁₀S₂ cuboctahedron]", "Ta": "1 S at 2.19 Å and 5 Br (4 at 2.56 and 1 at 2.78 Å) [TaSBr₅ octahedron, uneven bonds, angles 83 to 97°]", "S": "1 Ta at 2.19 Å and 4 Rb at 3.64 Å", "Br1": "1 Ta at 2.78 Å and 4 Rb at 3.64 Å", "Br2": "1 Ta at 2.56 Å and 4 Rb (2 at 3.68 and 2 at 3.70 Å)"}, "lowest_mixture_of_other_formulas": [{"formula": "RbTaBr6", "space_group": "C2/c", "share_of_atoms": 0.533, "formation_energy_eV_per_atom": -1.334, "structure_is_from": "OQMD"}, {"formula": "RbBr", "space_group": "Pm-3m", "share_of_atoms": 0.311, "formation_energy_eV_per_atom": -1.985, "structure_is_from": "the Materials Project"}, {"formula": "TaS3", "space_group": "P2_1/m", "share_of_atoms": 0.089, "formation_energy_eV_per_atom": -0.964, "structure_is_from": "the Materials Project"}, {"formula": "TaS2", "space_group": "P6_3/mmc", "share_of_atoms": 0.067, "formation_energy_eV_per_atom": -1.209, "structure_is_from": "the Materials Project"}], "energy_above_that_mixture_meV_per_atom": -23}, "structure": {"cell": {"a": 7.276, "c": 10.593}, "sites": [["Rb", "4b", 0, 0.5, 0], ["Ta", "2a", 0, 0, 0.2237], ["S", "2a", 0, 0, 0.0166], ["Br", "2a", 0, 0, 0.4861], ["Br", "8c", 0.2468, 0.2468, 0.2515]], "relaxed_in": "r²SCAN+rVV10", "before_relaxation": {"source": "a calculated one from the Alexandria database", "space_group": "I4mm", "cell": {"a": 7.501, "c": 11.131}, "sites": [["Rb", "4b", 0, 0.5, 0], ["Ta", "2a", 0, 0, 0.2254], ["S", "2a", 0, 0, 0.0269], ["Br", "2a", 0, 0, 0.4779], ["Br", "8c", 0.2416, 0.2416, 0.2512]]}}, "notes_on_the_results": {"notes": ["The RbBr in the mixture lies 3 meV per atom below its usual form, which is in space group Fm-3m (COD 9009737).", "The relaxed crystal is itself among the listed phases, one from Alexandria.", "No moments survive from a start with parallel spins.", "The band gap is indirect, from Γ to the zone-boundary point k = (0, 0, 1). The least direct gap lies at Γ. Here k is in the reciprocal axes of the conventional cell."], "on_the_method": {"known_error": "On compounds with a large volume per atom in our tests, it missed measured formation enthalpies by 0.06 eV per atom and volumes by 1.7% on average. Its competing phases and elements may have used any of our builds. Put on one zero, their energies agreed within 0.13 meV per atom in nine of ten, but about one magnetic run in fifty ended in another state."}}, "run_times": {"relaxation_and_ground_state": ["The learned potential PET-MAD, first guess at the structure, which DFT may not use (9 atoms): 9 s on 4 vCPUs (Intel Xeon).", "r²SCAN+rVV10 single point, 3 runs (9 atoms): from 6 s (5×5×5 k-mesh) to 14 s (3×3×3 k-mesh, spin-polarised) on 4 vCPUs, summing to 28 s.", "r²SCAN+rVV10 relaxation (9 atoms, 3×3×3 k-mesh, 7 steps): 10 s on 4 vCPUs (AMD EPYC).", "r²SCAN+rVV10 single point with band energies, 2 runs (9 atoms, 75 k-points): 7 s (bands at 11 k-points) and 25 s (bands at 43 k-points) on 4 vCPUs.", "r²SCAN+rVV10+SOC single point with band energies (9 atoms, 3×3×3 k-mesh, bands at 9 k-points): 5 s on 16 vCPUs (Intel Xeon).", "Together these used 6.6 vCPU-minutes."]}}